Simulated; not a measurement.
{"formula": "Ba2OSe", "space_group": "Pmn2_1", "property": "band gap under pressure", "method": {"name": "r²SCAN+rVV10, from cells of slightly less and more volume with the shape and atoms relaxed, at 0 K", "program": "dft", "known_error": "In our tests of r²SCAN on nine mostly stiff crystals without moments, the gap's dE/d ln V was on average 1.0 eV from the measured one and its dE/dP 7 meV per GPa, though a soft crystal's error per GPa can be many times that."}, "notes": ["The remaining notes are on the crystal's structure and ground state.", "The gap in r²SCAN+rVV10 is typically 20 to 30% too narrow, by our tests."], "caution": "The crystal's structure or ground state is in some doubt; see the notes after the results.", "values": {"gap_slope_with_pressure_meV_per_GPa": -31.4, "gap_slope_with_log_volume_eV": 1.53, "least_direct_gap_slope_with_log_volume_eV": 1.53, "hydrostatic_bulk_modulus_GPa": 48.6}, "structure": {"cell": {"a": 4.107, "b": 8.483, "c": 6.553}, "sites": [["Ba", "2a", 0, 0.07, 0], ["Ba", "2a", 0, 0.6508, 0.0856], ["O", "2a", 0, 0.1251, 0.6207], ["Se", "2a", 0, 0.6479, 0.5933]], "relaxed_in": "r²SCAN+rVV10", "starting_structure": "a calculated one from the Open Quantum Materials Database"}, "ground_state": {"method": "r²SCAN+rVV10", "program": "dft", "energy_above_hull_meV_per_atom": 104, "band_gap_eV": 2.3, "magnetic_order": "none"}, "notes_on_the_results": {"notes": ["With 2% less and more volume (steps of 0.02 in ln V), and the shape and atoms relaxed, the pressure changes by +1.02 and −0.93 GPa, which is a bulk modulus of 48.6 GPa. Each 1% of volume changes a by 0.32%, b by 0.29% and c by 0.39%.", "The r²SCAN+rVV10 gap changes by −31 meV when squeezed and by +30 meV when stretched, so dE/d ln V is 1.53 eV and dE/dP is −31.4 meV per GPa.", "The gap stays direct, so the least direct gap has nearly the same slope.", "The remaining notes are on the crystal's structure and ground state.", "Another structure of this formula, one built by analogy with a form of Ba₂OTe, in space group P4/nmm, lies 75 meV per atom below the crystal."]}, "run_times": {"this_property": ["r²SCAN+rVV10 relaxation in a fixed cell, 8 runs (8 atoms, 168 k-points): from 12 s (5 steps) to 28 s (4 steps) on 16 vCPUs, summing to 2.3 min.", "r²SCAN+rVV10 single point with band energies, 3 runs (8 atoms, 54 k-points, bands at 54 k-points): 26 to 37 s each on 4 vCPUs (Intel Xeon), summing to 89 s.", "Together these used 42 vCPU-minutes."]}}